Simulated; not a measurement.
{"formula": "Sr2VN3", "space_group": "Cmcm", "property": "orbital make-up of the electronic states", "method": {"name": "r²SCAN, with Löwdin's projections of the states", "program": "our DFT code", "known_error": "In our tests on 61 crystals, our DFT code and VASP agreed within 0.05 eV on a centre and 1 point on a share nine times in ten, but another choice of orbitals often changes a share by 10 to 60% of itself, and typically moves a centre by 0.1 eV, or by 0.3 for an early metal's d and 0.7 for a metal's p."}, "notes": ["Our DFT code projects the states on free atoms' orbitals, made orthogonal by Löwdin's method, and our own script averages over energy, so counts and shares are approximate.", "A shell's centre is the mean energy of the middle 80% of its filled states, over all its element's atoms, and its marks are the means around their 10% and 90% points. Its count includes its share of the bonds, so a formally empty shell has one too.", "What a shell has below the lowest energy that is counted, as in the 2s bands of N, O and F, is left out, so its count can be short.", "Energies are from the valence-band top, and states are counted down to −12 eV. A shell may have gaps between its marks, so its centre is a mean and needn't be a level. Weight in a distant band can pull a mark far out, and the centre too.", "The shares of the highest filled and the lowest empty state are means over any states that are degenerate with them. Those within 0.3 eV can differ, since a flatter band nearby can outweigh that state.", "The rest of the states lies in shells that aren't named, such as most elements' outer s, or in no orbital, as between the atoms. Most metals' empty p shells aren't projected on, so their neighbours' counts and shares take in part of that weight.", "The empty d shell of Sr is projected on for the shares, and not for the counts.", "The d shell of Sr is wide enough to take in part of the neighbours' states, so its weight in the filled states can be too high.", "The remaining notes are on the crystal's structure and ground state.", "The gap in r²SCAN is typically 20 to 30% too narrow, by our tests."], "values": {"filled_shells": {"V 3d": {"electrons_per_atom": 3.2, "centre_eV": -2.91, "lower_mark_eV": -3.8, "upper_mark_eV": -1.8}, "N 2p": {"electrons_per_atom": 4.4, "centre_eV": -2.03, "lower_mark_eV": -3.7, "upper_mark_eV": -0.4}}, "shares_within_0.3_eV_of_the_valence_band_top_percent": {"N 2p": 88, "Sr 4d": 8, "V 3d": 1, "the rest": 3}, "shares_within_0.3_eV_of_the_conduction_band_bottom_percent": {"V 3d": 74, "Sr 4d": 11, "N 2p": 8, "the rest": 6}, "shares_of_the_highest_filled_state_percent": {"N 2p": 90, "Sr 4d": 6, "V 3d": 1, "the rest": 3}, "shares_of_the_lowest_empty_state_percent": {"V 3d": 79, "Sr 4d": 12, "N 2p": 1, "the rest": 8}}, "structure": {"cell": {"a": 11.397, "b": 6.269, "c": 5.662}, "sites": [["Sr", "8g", 0.15, 0.2712, 0.25], ["V", "4c", 0, 0.8166, 0.25], ["N", "4a", 0, 0, 0], ["N", "8g", 0.1337, 0.6712, 0.25]], "relaxed_in": "r²SCAN", "starting_structure": "a guess, made by putting other elements into a known structure and scaling its cell"}, "ground_state": {"method": "r²SCAN", "program": "our DFT code", "energy_above_hull_meV_per_atom": 84, "magnetic_order": "none"}, "notes_on_the_results": {"notes": ["The remaining notes are on the crystal's structure and ground state.", "The crystal's relaxation began in space group Cmc2_1 with 12 atoms in the primitive cell, and ended within 0.03 Å of the higher symmetry of space group Cmcm.", "The crystal lies 84 meV per atom above another structure of this formula, one from the Materials Project in space group C2/c."]}, "run_times": {"this_property": ["Our DFT code, r²SCAN single point with density of states, 2 runs (12 atoms, 5×5×5 k-mesh, 10×10×10 k-mesh for the density of states): 13 to 16 s each on 16 vCPUs (AMD EPYC).", "Of these, the runs added for the analysis of the shells (methods run: r²SCAN) used 4.3 vCPU-minutes.", "Of these, the runs added for the analysis of the band edges (methods run: r²SCAN) used 3.5 vCPU-minutes.", "A calculation may also rest on runs that weren't added for it."]}}